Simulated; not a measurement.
{"material": "amorphous Si₅₇C₃₁N₁₂ at 2.736 g/cm³", "family": "covalent amorphous films", "design": {"base": "Si", "second": "C", "second_percent": 31, "third": "N", "third_percent": 12, "fourth": null, "fourth_percent": 0, "packing": 105}, "nominal_atomic_percent": {"C": 31.0, "N": 12.0, "Si": 57.0}, "method": "One cell of this glass, which learned potentials quenched from the melt and DFT then relaxed. One cell's values scatter about the glass's. Springs hindered gas molecules from forming while it was hot, and where there is Si they also hinder any O from bonding to C or H. The density is an input. So fast a quench leaves far more dangling bonds than a real film has, and the composition may really crystallise or unmix. VASP then calculated the cells in r²SCAN+rVV10 at one k-point, without spin. A cell counts as relaxed if no force is over 0.15 eV/Å. A learned potential proposes how the ions follow a strain or a field, and directions in which it slides are pinned. That can leave one cell's modulus a fifth too high. The moduli are Voigt's averages, an upper bound. Neighbours are counted within 0.4 Å of the sum of their covalent radii but not across four-membered rings, and their means are over the atoms other than hydrogen. The mean bond length averages each kind of bond's median, and leaves out bonds to hydrogen. The formation energy is from the elements' crystals and molecules, whose runs had their own cutoff and k-meshes, with no correction. The electrons' responses are plain r²SCAN's. The spectrum is of independent electrons on a finer mesh, with the empty bands raised by HSE06's shift. The index is at 633 nm, from ε∞ in a finite field, with that spectrum's dispersion. A defect's absorption can pull a cell's index below √ε∞.", "check_against_measurements": {"summary": "Against measurements on deposited films, at their measured densities, this method's mean error, and its root-mean-square error in a change, were: Young's modulus 15% high and 31% (9 cases, and 4 with no value); index 31% high and 76% (10 cases, and 7 with no value); dielectric constant κ 4% low and 23% (13 cases, and 1 with no value). Over amorphous materials of all sorts, they were 1% high and 2% for 50 bond lengths, and 1% high and 13% for 53 coordination numbers. The index did no better than predicting no change. No formation energy or thermal conductivity was compared.", "properties": {"Young's modulus": {"bar": "missed, with an error in a change of 31%, against a bar of 22% and 143% for predicting no change", "least_change_taken_as_resolved": "37%"}, "dielectric constant κ": {"bar": "missed, with an error in a change of 23%, against a bar of 15% and 40% for predicting no change", "least_change_taken_as_resolved": "27%"}, "mean bond length": {"bar": "missed, with an error in a change of 2.7% among films, against a bar of 2% and 22% for predicting no change", "least_change_taken_as_resolved": "4%"}, "mean coordination number": {"bar": "missed, with an error in a change of 13% (15% among films), against a bar of 10% and 69% for predicting no change", "least_change_taken_as_resolved": "17%"}}, "failed": {"refractive index": "an error in a change of 76%, against a bar of 3.5% and 18% for predicting no change"}}, "atoms_in_the_cell": {"C": 31, "N": 12, "Si": 57}, "density_g_per_cm3": 2.736, "youngs_modulus_gpa": 239.778, "mean_coordination": 3.76, "mean_bond_length_angstrom": 1.956, "formation_energy_ev_per_atom": -0.069, "pressure_gpa": -5.827, "static_dielectric_constant": 12.515, "refractive_index": 3.162, "bulk_modulus_gpa": 124.677, "shear_modulus_gpa": 101.647, "electronic_dielectric_constant": 8.385, "hse06_gap_between_levels_at_gamma_ev": 1.379, "failures": [], "structure_from_the_learned_potential": {"cubic_cell_side_angstrom": 10.913, "positions_angstrom": {"C": [[2.667, 0.539, 7.363], [5.104, 10.428, 8.875], [4.799, 0.144, 0.962], [0.727, 7.897, 0.026], [8.99, 6.611, 3.429], [0.8, 2.139, 3.88], [8.568, 7.915, 0.543], [2.176, 9.798, 5.214], [3.944, 5.494, 2.69], [0.725, 9.089, 8.158], [0.934, 5.661, 2.23], [1.194, 5.945, 7.658], [2.294, 6.557, 5.001], [6.305, 7.6, 2.538], [3.346, 2.149, 9.796], [7.84, 4.946, 5.868], [9.576, 7.048, 8.683], [2.692, 5.158, 10.671], [2.217, 10.678, 10.362], [10.484, 5.173, 10.548], [8.554, 9.633, 7.258], [7.556, 5.075, 1.028], [10.795, 4.78, 4.986], [9.488, 3.912, 7.842], [6.168, 2.181, 9.948], [10.108, 7.531, 5.778], [3.12, 8.079, 1.324], [9.37, 3.825, 2.381], [9.16, 2.397, 10.657], [1.104, 2.431, 0.922], [9.22, 2.193, 4.958]], "N": [[3.528, 8.176, 7.097], [1.977, 10.74, 2.342], [7.039, 2.043, 1.777], [0.595, 8.384, 3.127], [10.55, 10.651, 4.15], [0.564, 1.899, 8.856], [1.694, 3.205, 6.46], [4.515, 3.305, 1.322], [6.367, 4.026, 3.552], [7.527, 10.745, 0.111], [4.406, 8.204, 4.185], [10.346, 10.576, 0.152]], "Si": [[4.661, 1.982, 0.175], [4.009, 1.738, 3.812], [3.109, 8.157, 5.322], [0.615, 6.271, 5.86], [3.639, 0.102, 5.769], [8.361, 6.666, 5.273], [1.271, 7.539, 1.799], [1.154, 9.93, 3.649], [7.001, 10.703, 4.153], [3.476, 3.945, 9.262], [8.874, 9.807, 0.848], [3.872, 5.396, 5.747], [7.726, 6.968, 8.43], [9.058, 10.051, 3.309], [5.808, 0.864, 2.469], [6.257, 0.956, 8.541], [5.91, 3.924, 9.158], [3.065, 10.119, 1.091], [7.17, 8.525, 6.713], [4.887, 9.37, 7.244], [7.539, 1.59, 5.623], [1.414, 10.203, 6.862], [9.976, 8.437, 7.454], [3.44, 0.395, 9.029], [6.144, 5.581, 10.849], [1.282, 1.763, 7.267], [10.754, 1.129, 5.169], [9.432, 3.875, 5.882], [5.943, 10.025, 10.645], [9.172, 4.18, 0.491], [7.842, 6.804, 1.96], [2.145, 7.637, 8.168], [0.694, 9.643, 10.158], [10.331, 1.379, 0.872], [6.399, 3.95, 5.272], [2.492, 7.143, 10.501], [6.889, 7.81, 10.465], [9.97, 8.085, 3.948], [1.669, 1.631, 10.276], [2.311, 5.406, 3.535], [7.681, 4.72, 7.758], [4.123, 4.971, 0.913], [4.722, 3.815, 3.045], [8.334, 0.512, 7.62], [9.967, 2.258, 3.099], [1.974, 1.6, 2.553], [7.47, 3.69, 2.308], [10.227, 5.243, 3.229], [10.018, 7.08, 10.517], [10.5, 5.394, 8.608], [4.483, 7.305, 2.601], [1.091, 4.559, 0.645], [6.117, 8.513, 4.075], [2.443, 4.554, 7.339], [7.538, 1.598, 0.16], [9.728, 2.272, 8.826], [1.337, 3.63, 4.782]]}}, "structure_relaxed_by_dft": {"cubic_cell_side_angstrom": 10.913, "positions_angstrom": {"C": [[2.678, 0.531, 7.314], [5.102, 10.469, 8.84], [4.782, 0.123, 0.979], [0.718, 7.89, 0.029], [8.986, 6.604, 3.426], [0.767, 2.148, 3.849], [8.561, 7.913, 0.516], [2.216, 9.799, 5.136], [3.937, 5.498, 2.71], [0.741, 9.032, 8.182], [0.928, 5.659, 2.236], [1.194, 5.887, 7.652], [2.264, 6.558, 5.014], [6.321, 7.595, 2.525], [3.342, 2.152, 9.802], [7.816, 4.947, 5.893], [9.58, 7.047, 8.657], [2.678, 5.137, 10.682], [2.217, 10.675, 10.332], [10.466, 5.172, 10.535], [8.562, 9.655, 7.253], [7.546, 5.073, 1.032], [10.781, 4.765, 4.982], [9.466, 3.898, 7.837], [6.151, 2.193, 9.984], [10.081, 7.527, 5.78], [3.111, 8.07, 1.337], [9.365, 3.829, 2.368], [9.158, 2.396, 10.649], [1.081, 2.423, 0.904], [9.194, 2.206, 4.945]], "N": [[3.27, 8.475, 7.129], [1.935, 10.742, 2.315], [7.033, 2.048, 1.796], [0.575, 8.389, 3.128], [10.543, 10.657, 4.16], [0.571, 1.905, 8.804], [1.779, 3.199, 6.406], [4.486, 3.292, 1.341], [6.362, 4.027, 3.564], [7.511, 10.754, 0.088], [4.446, 8.216, 4.17], [10.346, 10.566, 0.139]], "Si": [[4.636, 1.967, 0.198], [3.98, 1.741, 3.745], [3.104, 8.138, 5.228], [0.59, 6.26, 5.858], [3.637, 0.157, 5.672], [8.353, 6.643, 5.25], [1.238, 7.53, 1.803], [1.142, 9.941, 3.642], [7.01, 10.686, 4.148], [3.453, 3.947, 9.255], [8.878, 9.801, 0.829], [4.281, 5.574, 6.157], [7.721, 6.976, 8.412], [9.071, 10.071, 3.29], [5.813, 0.853, 2.482], [6.397, 0.866, 8.734], [5.903, 3.946, 9.191], [3.032, 10.103, 1.081], [7.18, 8.528, 6.722], [4.91, 9.449, 7.204], [7.503, 1.627, 5.602], [1.89, 9.817, 6.973], [9.983, 8.456, 7.446], [3.439, 0.44, 9.006], [6.11, 5.59, 10.881], [1.258, 1.72, 7.161], [10.754, 1.153, 5.175], [9.409, 3.884, 5.868], [5.914, 10.001, 10.693], [9.153, 4.183, 0.481], [7.853, 6.807, 1.95], [2.035, 7.541, 8.255], [0.698, 9.63, 10.131], [10.324, 1.379, 0.862], [6.321, 3.989, 5.299], [2.489, 7.115, 10.551], [6.877, 7.789, 10.435], [9.952, 8.089, 3.955], [1.651, 1.632, 10.243], [2.301, 5.407, 3.556], [7.679, 4.742, 7.781], [4.092, 4.963, 0.936], [4.722, 3.822, 3.05], [8.345, 0.545, 7.574], [9.945, 2.282, 3.116], [1.924, 1.598, 2.527], [7.473, 3.71, 2.322], [10.221, 5.241, 3.229], [10.011, 7.08, 10.492], [10.485, 5.376, 8.598], [4.501, 7.315, 2.596], [1.067, 4.555, 0.646], [6.174, 8.466, 4.102], [2.517, 4.542, 7.272], [7.541, 1.625, 0.186], [9.734, 2.27, 8.816], [1.337, 3.636, 4.747]]}}, "run_times": ["melt and quenches on learned NEPs in LAMMPS, and an anneal on PET-MAD-S 1.6, 6 runs (100 atoms): 3,554 to 6,326 s each on 4 vCPUs (AMD EPYC).", "r²SCAN+rVV10 relaxation in VASP, 6 runs (100 atoms): 201 to 1,273 s each on 16 vCPUs (AMD EPYC, Intel Xeon).", "r²SCAN response to a field in VASP, with no result: 95 s on 16 vCPUs (AMD EPYC).", "r²SCAN+rVV10 elastic constants in VASP, 6 runs (100 atoms): 539 to 1,084 s each on 16 vCPUs (AMD EPYC, Intel Xeon).", "HSE06 levels in VASP, 4 runs (100 atoms): 55 to 92 s each on 16 vCPUs (AMD EPYC, Intel Xeon).", "r²SCAN optical spectrum in VASP, 4 runs (100 atoms): 323 to 601 s each on 16 vCPUs (AMD EPYC).", "r²SCAN response to a field in VASP, 3 runs (100 atoms): 1,208 to 1,688 s each on 16 vCPUs (AMD EPYC).", "r²SCAN+rVV10 force constants in VASP, 3 runs (100 atoms): 377 to 664 s each on 16 vCPUs (AMD EPYC, Intel Xeon)."]}